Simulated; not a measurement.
{"formula": "V3O7", "space_group": "I4/mmm", "property": "relaxed structure and formation energy", "method": {"name": "r²SCAN+U (U = 1 eV on V)", "program": "dft", "known_error": "On oxides and halides with a U in our tests, it missed measured formation enthalpies by 0.03 eV per atom and volumes by 1% on average. Its competing phases and elements may have used any of our builds. Put on one zero, their energies agreed within 0.13 meV per atom in nine of ten, but about one magnetic run in fifty ended in another state."}, "notes": ["A learned potential took the relaxation's first steps, and DFT finished it. No distortion of lower symmetry was looked for, except any that an order of spins or orbitals brings, so the crystal may be unstable against one.", "The hull is built from a list of measured and predicted phases of these elements, in the same method. Most of those were relaxed by a learned potential and then loosely by DFT, which in a few left the potential's cell as it was.", "The energies of the metals with a U, and of O₂, F₂ and Cl₂, each have a shift that is fitted to measured formation enthalpies.", "The states at the Fermi level are averaged over about 0.1 eV.", "A label such as V1 counts that element's sites, in the structure's order.", "The formation energy is relative to V's fitted energy and O₂'s fitted energy.", "The relaxed crystal is itself among the listed phases, one from the Materials Project.", "r²SCAN+U can choose the wrong magnetic order, or give one to a crystal that really has none.", "A U can give moments to a compound with one d electron that really has none, as it does the metal SrVO₃, and VO₂, whose ions really pair."], "caution": "Some of these results are doubtful; see the notes after them.", "values": {"formation_energy_eV_per_atom": -2.339, "energy_above_hull_meV_per_atom": 9, "band_gap_eV": 0.0, "states_at_fermi_level_per_eV_per_atom": 0.07, "unenhanced_sommerfeld_coefficient_mJ_per_K2_per_mol_of_atoms": 0.16, "density_g_per_cm3": 3.78, "volume_Å3_per_atom": 11.63, "magnetic_order": "ferromagnetic", "kind_of_order_is_decided_in_this_method": false, "net_moment_μB_per_formula_unit": 1.0, "dimensions_of_bonding": 3, "is_polar": false, "nearest_neighbours_Å": {"V–O": 1.64}, "neighbours": {"V1": "6 O (2 at 1.79 and 4 at 1.97 Å) [VO₆ octahedron, uneven bonds]", "V2": "6 O (1 at 1.64 and 5 at 1.85 to 2.19 Å) [VO₆ octahedron, uneven bonds, angles 76 to 104°]", "V3": "6 O (2 at 1.65, 2 at 1.88 and 2 at 2.31 Å, the nearest two 104° apart) [VO₆ octahedron, uneven bonds, angles 69 to 104°]", "O1": "2 V at 1.79 Å (180° apart)", "O2 and O5": "2 V (1 at 1.64 to 1.65 and 1 at 1.96 to 1.97 Å) (168 to 180° apart)", "O3": "3 V (2 at 1.85 and 1 at 2.19 Å, the nearest two 151° apart)", "O4": "4 V (2 at 1.88 and 2 at 2.31 Å, the nearest two 143° apart)"}, "shortest_distances_of_other_pairs_Å": {"V–V": 3.2}, "lowest_mixture_of_other_formulas": [{"formula": "V2O5", "space_group": "P4/n", "share_of_atoms": 0.525, "formation_energy_eV_per_atom": -2.296, "structure_is_from": "our own calculations"}, {"formula": "V6O13", "space_group": "C2/m", "share_of_atoms": 0.475, "formation_energy_eV_per_atom": -2.405, "structure_is_from": "the Materials Project"}], "energy_above_that_mixture_meV_per_atom": 9}, "measured": ["Measured on V3O7 (C2/c): density 3.61 g/cm³.", "Measured on V3O7 (C2/c): formation enthalpy -2327.9 kJ/mol (298 K)."], "structure": {"cell": {"a": 13.966, "c": 3.577}, "sites": [["V", "2a", 0, 0, 0], ["V", "8h", 0.1829, 0.1829, 0], ["V", "8i", 0.3636, 0, 0], ["O", "2b", 0, 0, 0.5], ["O", "8h", 0.0999, 0.0999, 0], ["O", "8h", 0.2938, 0.2938, 0], ["O", "8j", 0.0939, 0.5, 0], ["O", "16l", 0.093, 0.291, 0]], "relaxed_in": "r²SCAN+U (U = 1 eV on V)", "before_relaxation": {"source": "a calculated one from the Materials Project", "space_group": "I4/mmm", "cell": {"a": 13.936, "c": 3.593}, "sites": [["V", "2a", 0, 0, 0], ["V", "8h", 0.1834, 0.1834, 0], ["V", "8i", 0.3648, 0, 0], ["O", "2b", 0, 0, 0.5], ["O", "8h", 0.0993, 0.0993, 0], ["O", "8h", 0.2936, 0.2936, 0], ["O", "8j", 0.0933, 0.5, 0], ["O", "16l", 0.0938, 0.291, 0]]}}, "notes_on_the_results": {"notes": ["Through its 6 O, V1 shares corners with 6 V (V–O–V 180°). Through its 6 O, V2 shares edges with 2 V, and corners with 5 V (V–O–V 151 to 180°). Through its 6 O, V3 shares edges with 5 V, and corners with 4 V (V–O–V 143 to 168°).", "Another structure of this formula, one from the Materials Project in space group C2/c, lies 8 meV per atom below the crystal. That structure has a formation energy of −2.347 eV per atom and 12.2 Å³ per atom, and is listed with 60 atoms in its primitive cell. On its own mesh of k-points, that structure's gap is 0.8 eV in r²SCAN+U (a full calculation may find another magnetic order, and a gap that differs by about 1 eV). The Materials Project or the COD lists a sample in that space group.", "The V₂O₅ in the mixture lies 11 meV per atom below a measured form, which is in space group Pmmn (COD 2020756).", "The magnetic order is undecided, since the lowest states are too close to rank with confidence.", "The gap depends on the order: in r²SCAN+U and on the same k-points, another state, with opposed spins and no net moment, has a gap of 0.62 eV.", "Occupations of the d shells' natural orbitals, out of 1 for each spin, with U = 1 eV on V: V1, majority 0.84, 0.50, 0.34, 0.26, 0.25 and minority 0.30, 0.23, 0.19, 0.17, 0.09; V2, majority 0.60, 0.36, 0.35, 0.31, 0.30 and minority 0.33, 0.29, 0.26, 0.22, 0.16; V3, majority 0.36, 0.35, 0.34, 0.32, 0.30 and minority 0.36, 0.33, 0.30, 0.28, 0.27.", "The electrons with a U may settle in several states, and this is the lowest that a search found in this cell. The orbitals with a U have less symmetry than the starting structure, and the atoms were free to follow.", "Its Fermi level lies about 1.1 eV above a gap of about 0.6 eV, with 3 electrons between them for every 30 atoms.", "The crystal comes out as a metal with its U, which suits insulators: a U favours moments, and an order of charges or orbitals that would open a gap can be missed."]}, "run_times": {"relaxation_and_ground_state": ["The learned potential PET-OMat, first guess at the structure, which DFT may not use (30 atoms): 9 s on 4 vCPUs (AMD EPYC).", "r²SCAN+U single point, 2 runs (30 atoms, spin-polarised): 62 s (40 k-points) and 78 s (81 k-points, light settings) on 4 vCPUs.", "r²SCAN+U single point (60 atoms, 48 k-points, spin-polarised, light settings): 21 s on one H100 GPU.", "r²SCAN+U search for the lowest filling of the orbitals, 2 runs (30 atoms, spin-polarised, light settings): 22 s (24 k-points) and 5.2 min (10 k-points) on 4 vCPUs.", "r²SCAN+U single point, 4 runs (spin-polarised): from 28 s (30 atoms, 40 k-points) to 3.2 min (60 atoms, 48 k-points, light settings) on 16 vCPUs (AMD EPYC), summing to 7.3 min.", "r²SCAN+U single point, 14 runs (light settings): from 8 s (30 atoms, 81 k-points) to 5.4 min (60 atoms, 40 k-points, spin-polarised) on 4 vCPUs, summing to 15 min.", "r²SCAN+U single point (120 atoms, 48 k-points, spin-polarised, light settings): 10 s on one H100 GPU.", "r²SCAN+U relaxation, 7 runs (spin-polarised): from 34 s (30 atoms, 135 k-points, 6 steps) to 8.2 min (60 atoms, 160 k-points, 2 steps) on 16 vCPUs (AMD EPYC), summing to 29 min.", "r²SCAN+U relaxation (30 atoms, 135 k-points, spin-polarised, 6 steps): 5 s on one H100 GPU.", "r²SCAN+U relaxation (120 atoms, 80 k-points, spin-polarised, 2 steps): 5.9 min on 32 vCPUs (AMD EPYC).", "r²SCAN+U single point with band energies, 2 runs (30 atoms, 320 k-points, spin-polarised): 24 s (bands at 4 k-points) and 43 s (bands at 140 k-points) on 16 vCPUs (AMD EPYC).", "Together these used 15 vCPU-hours and 36 s of an H100."]}}